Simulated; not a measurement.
{"formula": "YRhF6", "space_group": "R-3", "property": "refractive index and optical absorption", "method": {"name": "r²SCAN by independent particles, moved to HSE06's gap, without excitons, local fields, phonons or spin–orbit coupling", "program": "dft", "known_error": "In our tests on 54 crystals with direct gaps over 1.2 eV, it missed the refractive index measured below the gap by 3% on average, while Abbe numbers were about a quarter too high, and absorption near the edge was often only half the measured."}, "notes": ["If this gap lies between the filled and the empty d levels of Rh, excitations within that shell can absorb light far below it.", "The onsets share the error of HSE06's gap. In our tests on 13 compounds of Ru, Rh or Os without moments, to which it gave under 2.3 eV, HSE06's gap was always wider than the measured one, by 0.35 eV on average.", "Coordinates of k are in the reciprocal axes of the conventional cell.", "The remaining notes are on the crystal's structure and ground state.", "In our tests on compounds of Rh, Ir, Pd, Pt or Au with oxygen or a halogen, the gap in r²SCAN was typically 30 to 50% narrower than HSE06's, which may itself be too wide."], "caution": "Some of these results are doubtful; see the notes after them.", "structure": {"cell": {"a": 5.273, "c": 14.603}, "sites": [["Y", "3a", 0, 0, 0], ["Rh", "3b", 0, 0, 0.5], ["F", "18f", 0.0213, 0.374, 0.2464]], "relaxed_in": "r²SCAN", "starting_structure": "a calculated one from the Alexandria database"}, "values": {"refractive_index_at_long_wavelengths": 1.57, "electronic_permittivity": 2.46, "refractive_index_at_589_nm": 1.58, "refractive_index_at_589_nm_by_polarisation": {"across c": 1.58, "along c": 1.59}, "birefringence_at_long_wavelengths": 0.018, "birefringence_at_589_nm": 0.02, "abbe_number": 56, "onset_of_direct_absorption_at_1_per_μm_eV": 4.58, "onset_above_band_gap_eV": 0.09, "onset_of_direct_absorption_at_10_per_μm_eV": 7.81, "direct_absorption_at_589_nm_per_μm": 0, "efficiency_of_an_ideal_solar_cell_0.5_μm_thick_by_direct_absorption_percent": 0.0}, "ground_state": {"method": "r²SCAN", "program": "dft", "energy_above_hull_meV_per_atom": 67, "magnetic_order": "none"}, "notes_on_the_results": {"notes": ["Every transition is moved up by 1.90 eV, which makes the least direct gap 4.50 eV, as in HSE06. That is also its band gap, to within 0.02 eV.", "The transition across r²SCAN's least direct gap, at the zone-boundary point k = (0, 0.5, 1), is forbidden or nearly so: its Kane energy 2|p|²/m is under 0.01 eV. No transition at that point up to 3.0 eV higher has a mean Kane energy of 1 eV.", "The polarisations' onsets lie close together: their spread, from where one reaches 1 per μm to where all do, is 0.06 eV.", "Up to 12 eV, the mean ε₂, smoothed, has peaks of 0.33 at 4.8 eV, 3.7 at 8.4 eV and 6.3 at 9.3 eV.", "Spin–orbit coupling, which is left out, narrows the least direct gap by 0.07 eV, and may move the onsets by as much."]}, "run_times": {"this_property": ["HSE06 single point with band energies (8 atoms, 98 k-points, bands at 3 k-points): 17 s on 16 vCPUs (AMD EPYC).", "r²SCAN single point with independent-particle optics, 2 runs (8 atoms, 162 k-points): 10 s (1 k-point for the optics, 24 empty bands) and 9.0 min (36 empty bands) on 4 vCPUs (AMD EPYC).", "Together these used 41 vCPU-minutes."]}}